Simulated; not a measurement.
{"formula": "Pb4Ga4GeS12", "space_group": "P-42_1c", "property": "the gap and the moments in a hybrid functional", "method": {"name": "a hybrid functional, starting from the crystal as relaxed in r²SCAN", "program": "dft", "settings": {"hybrid": "r2SCAN0"}, "run_in": "r²SCAN0", "as_run": ["The DFT code calculated the crystal as relaxed in r²SCAN, with no atom moved, in r²SCAN0, which has 25% exact exchange at every range, with the rest of exchange and correlation from r²SCAN."], "in_general": "Bands and any moments are made self-consistent in the hybrid from the ground state's magnetic order, with atoms held and without spin–orbit coupling. The less a crystal screens, the more exact exchange it needs. In our tests against 125 nonmagnetic solids' measured gaps, HSE06 was mostly nearer where PBE0 gave under 5 eV, which averaged 0.5 too wide. PBE0 was nearer above. Beyond 6.5 eV both fell short. The DFT code gives the levels and the moments, and our own scripts find the band edges among them.", "caveats": ["Spin–orbit coupling, which is left out, may narrow this gap. In our tests on 186 insulators with lead, pooled over methods from PBE and r²SCAN to hybrids and G₀W₀, it took 0.3 eV off the gap in the median, and up to 1.4."]}, "notes": ["The DFT code calculated the crystal as relaxed in r²SCAN, with no atom moved, in r²SCAN0, which has 25% exact exchange at every range, with the rest of exchange and correlation from r²SCAN."], "values": {"band_gap_by_r²SCAN0_in_eV": 4.02}, "structure": {"cell": {"a": 12.782, "c": 6.21}, "sites": [["Pb", "8e", 0.0079, 0.3166, 0.4057], ["Ga", "8e", 0.148, 0.764, 0.957], ["Ge", "2a", 0, 0, 0], ["S", "8e", 0.019, 0.6406, 0.9652], ["S", "8e", 0.0923, 0.0966, 0.2294], ["S", "8e", 0.1898, 0.7943, 0.3092]], "relaxed_in": "r²SCAN", "starting_structure": "a measured one from the Crystallography Open Database"}, "notes_on_the_results": {"notes": ["Band gap (r²SCAN0): 4.02 eV, indirect, from Γ to A. The least direct gap is 4.13 eV, at A. Spin–orbit coupling, which is left out, may narrow this gap. In our tests on 186 insulators with lead, pooled over methods from PBE and r²SCAN to hybrids and G₀W₀, it took 0.3 eV off the gap in the median, and up to 1.4. r²SCAN's own gap is 2.68 eV, from M to A, and its least direct gap is 2.80 eV."]}, "run_times": {"this_calculation": ["r²SCAN0 single point with band energies (42 atoms, 6 k-points, bands at 4 k-points): 58 s on 32 vCPUs (AMD EPYC)."]}}